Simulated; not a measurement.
{"formula": "Sc6Te3SeS2", "space_group": "C2/m", "property": "band gap", "method": {"name": "HSE06, without phonons or spin–orbit coupling, but for the values that name the coupling", "program": "dft", "known_error": "In our tests HSE06 closed several narrow gaps, of up to 0.3 eV, and an optical one of 0.75 eV. A zero can also be false where the real crystal has a lower symmetry."}, "notes": ["The calculation keeps the crystal's symmetry, so it could miss a gap that needs orbitals or charges to order, or atoms to pair."], "values": {"band_gap_eV": 0.0, "band_gap_with_spin_orbit_eV": 0.0}, "structure": {"cell": {"a": 6.792, "b": 11.76, "c": 6.929, "beta": 109.02}, "sites": [["Sc", "4i", 0.2149, 0, 0.6999], ["Sc", "8j", 0.2438, 0.3244, 0.7038], ["Te", "2a", 0, 0, 0], ["Te", "4g", 0, 0.3379, 0], ["Se", "2d", 0, 0.5, 0.5], ["S", "4h", 0, 0.1674, 0.5]], "relaxed_in": "r²SCAN", "starting_structure": "a calculated one from the Alexandria database"}, "ground_state": {"method": "r²SCAN", "program": "dft", "energy_above_hull_meV_per_atom": 51, "band_gap_eV": 0.0, "band_gap_with_spin_orbit_eV": 0.0, "magnetic_order": "none"}, "notes_on_the_results": {"notes": ["When HSE06 is made self-consistent with spin–orbit coupling, there is still no gap."]}, "run_times": {"this_property": ["HSE06 single point with band energies (12 atoms, 63 k-points, bands at 12 k-points): 35 s on 16 vCPUs (AMD EPYC).", "r²SCAN+SOC single point with band energies (12 atoms, 96 k-points, with a search for the band edges over many further k-points): 24 s on 16 vCPUs (AMD EPYC).", "HSE06+SOC single point with band energies (12 atoms, 63 k-points, bands at 4 k-points): 2.3 min on 32 vCPUs (AMD EPYC).", "Together these used 89 vCPU-minutes."]}}